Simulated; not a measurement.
{"material": "amorphous Ti₅₉Pb₄₁ oxide", "nominal_atomic_percent": {"O": 61.39, "Pb": 15.83, "Ti": 22.78}, "how_its_cells_were_made": "The learned potential PET-MAD-S 1.6 cooled 6 melts of about 101 atoms (starting temperature 3300 to 4000 K) at 72 to 87 K/ps, with its pressure corrected to DFT's, to 45% of their starting temperature, and then to 300 K in a few ps. VASP, in r²SCAN+rVV10 without spin, then relaxed each glass's atoms and volume at 0 K. Springs kept the hot anions from pairing. So fast a quench leaves more disorder than a real glass has, and the composition may really crystallise or unmix.", "cell": "Number 1 of 6. One cell's values scatter about the glass's.", "atoms_in_the_cell": {"O": 62, "Pb": 16, "Ti": 23}, "structure": {"method": "A learned potential's quench, last relaxed in r²SCAN+rVV10 by our DFT code.", "cubic_cell_side_angstrom": 11.416, "positions_angstrom": {"O": [[3.31, 7.71, 2.58], [3.03, 1.01, 8.79], [6.38, 2.43, 7.59], [0.44, 11.02, 8.57], [1.06, 7.83, 4.92], [8.21, 10.33, 8.03], [10.93, 4.46, 7.95], [10.51, 2.06, 5.54], [6.48, 8.39, 8.38], [1.02, 2.47, 7.37], [6.03, 4.2, 5.81], [1.43, 9.48, 10.81], [0.92, 0.88, 2.09], [8.48, 0.73, 2.93], [0.69, 9.42, 2.23], [10.13, 5.05, 3.8], [9.8, 3.4, 1.29], [2.05, 0.06, 6.21], [5.33, 10.96, 10.7], [10.89, 5.35, 10.93], [3.31, 4.7, 3.15], [4.59, 9.5, 6.41], [7.25, 4.74, 0.29], [2.19, 6.82, 0.21], [1.61, 0.64, 10.94], [2.0, 2.17, 4.28], [10.23, 9.08, 8.77], [5.18, 6.78, 5.4], [5.93, 9.03, 1.39], [9.03, 6.31, 1.29], [7.85, 5.98, 6.41], [6.89, 1.54, 5.01], [8.18, 0.44, 11.31], [6.03, 0.66, 1.86], [9.99, 7.58, 3.77], [1.86, 4.42, 0.88], [4.23, 8.31, 10.77], [6.49, 4.87, 8.9], [1.32, 4.82, 4.98], [5.92, 2.38, 10.84], [7.31, 4.88, 3.46], [8.79, 3.53, 10.12], [4.41, 0.86, 6.43], [3.46, 3.25, 6.47], [7.41, 7.28, 3.92], [9.03, 6.75, 8.71], [10.49, 10.3, 6.25], [2.84, 9.39, 8.76], [4.6, 2.75, 4.2], [7.32, 10.07, 4.2], [4.82, 11.25, 4.02], [3.16, 10.5, 1.31], [2.6, 9.83, 4.24], [10.7, 10.73, 0.34], [10.7, 6.61, 6.33], [8.86, 3.75, 6.97], [2.04, 4.13, 9.65], [9.88, 1.28, 8.28], [8.26, 8.7, 10.65], [1.08, 6.49, 2.81], [4.67, 5.82, 1.19], [1.41, 6.87, 9.28]], "Pb": [[5.6, 3.99, 2.17], [6.27, 7.11, 11.37], [0.34, 0.27, 4.58], [5.88, 10.78, 8.14], [3.06, 2.44, 10.71], [0.5, 3.41, 2.46], [1.67, 4.95, 7.52], [5.34, 8.61, 3.69], [10.23, 1.47, 10.76], [0.67, 8.55, 7.11], [10.61, 8.24, 10.97], [8.83, 10.28, 1.56], [3.6, 1.08, 2.55], [4.66, 7.49, 7.49], [8.82, 2.83, 4.09], [8.72, 8.64, 5.39]], "Ti": [[9.3, 4.7, 0.25], [7.06, 4.04, 7.32], [8.89, 6.27, 3.09], [5.37, 2.34, 5.81], [6.68, 5.88, 5.02], [2.44, 8.13, 10.14], [1.05, 10.86, 1.04], [4.57, 9.73, 0.46], [0.17, 6.23, 4.38], [2.96, 6.02, 1.84], [8.28, 8.52, 8.89], [6.44, 0.77, 0.12], [10.0, 10.8, 7.9], [1.92, 10.94, 9.43], [2.61, 1.6, 7.1], [1.75, 8.42, 3.3], [9.59, 5.67, 7.38], [10.53, 2.66, 7.23], [3.68, 10.71, 5.44], [2.85, 3.67, 4.67], [7.02, 3.76, 10.24], [6.85, 0.27, 3.67], [1.29, 5.38, 10.78]]}}, "density": {"method": "The volume that VASP's r²SCAN+rVV10 gave after the learned potential's quench.", "known_error": "It was 4% from the measured density (root mean square) in 45 oxide glasses and dense films.", "g_per_cm3": 6.04}, "thermal_conductivity": {"method": "Calculated by the harmonic theory of Allen and Feldman, in r²SCAN+rVV10 without spin, by our plane-wave PAW DFT code. That relaxed the cell's atoms again at its volume, to 0.003 eV/Å, and found its force constants by perturbation theory, at 500 eV and Γ. They were interpolated to 4×4×4 wavevectors, with the long-ranged forces of the Born charges. A mode's diffusivity sums its couplings to the others by the heat flux, and we gave that sum's delta function a Gaussian's standard deviation of 0.96 meV, which is four spacings of the lower half of the modes. The modes have Bose–Einstein statistics, and the structure is frozen at every temperature. Anharmonicity, the long free paths of sound waves, any electrons' heat and a film's interfaces are left out.", "known_error": "It usually reads low, and it failed its check on films. For about 55 bulk oxide glasses at room temperature, it gave a median 0.8 of the measured value, and 0.65 to 1.1 for eight in ten. About a quarter of those were measured as diffusivities, which we multiplied by our own heat capacities. For 19 oxide and nitride films the median was 0.8 too, but that range was 0.5 to 1.6, and it predicted the changes between one laboratory's films no better than assuming none. In–Zn and In–Ga–Zn oxides read 0.45 to 0.75, and no oxide of Hf or Zr could be checked. Other temperatures are nearly unchecked, and the cold values can be much lower still, as Si₃N₄'s was at 100 K.", "at_300_k_w_per_m_k": 0.645, "along_x_y_and_z_at_300_k_w_per_m_k": [0.649, 0.694, 0.593], "by_temperature_w_per_m_k": {"100 K": 0.332, "150 K": 0.453, "200 K": 0.539, "250 K": 0.601, "300 K": 0.645, "400 K": 0.702, "500 K": 0.733, "600 K": 0.753}}, "dielectric_response": {"method": "Perturbation theory in r²SCAN+rVV10 by our DFT code, on a shifted 2×2×2 mesh, with the ions' part from the harmonic modes at Γ. One soft mode can dominate that part in a cell.", "known_error": "These weren't themselves checked against measurements. In 356 oxide cells both constants were a median 2% above those of a method in VASP, whose static constant erred by about 25% against measured oxides. That one was 1.6 to 1.8 times too high for five of nine films with much La or Zr, and only 0.4 to 0.6 of the four highest measured constants, those of Nb₂O₅, SrTa₂O₆, LaLuO₃ and a bismuth borate.", "electronic_dielectric_constant": 5.08, "static_dielectric_constant": 26.4, "mean_born_charges_e": {"O": -2.59, "Pb": 3.32, "Ti": 4.69}}, "run_times": ["r²SCAN+rVV10 relaxation, perturbation theory with a field and Allen–Feldman sums in our DFT code (101 atoms): 1,337 s on 16 vCPUs (Intel Xeon)."]}